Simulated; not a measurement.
{"material": "amorphous SiO₂/largely crystalline HfO₂ with an oxide layer of 50% Ra and 50% Zr, at 10.9×10¹⁴ cations/cm²", "family": "thinner and thicker dipole layers between amorphous silica and largely crystalline hafnia", "design": {"dopant": "Ra", "codopant": "Zr", "share": 50, "cations": 12}, "added_cations_1e14_per_cm2": {"Ra": 5.44, "Zr": 5.44}, "method": "Learned potentials made this structure. NEP89 quenched the two films, and PET-MAD relaxed them, and then, with every mass set to 25 u, melted the middle of the stack at 5000 K, held it at 3200 K for 4.5 ps, cooled it to 1400 K in 9 ps and then to 100 K, and relaxed it. r²SCAN at 500 eV (PAW, Γ point, dipole correction) then relaxed it for up to 12 steps, towards 0.12 eV/Å. Atoms tagged 0 stayed where the potentials put them, and those tagged 2 moved as one body. The undoped stacks' and crystalline oxides' values were calculated beforehand in the DFT code, with the same PAW files. A threshold shift is the vacuum step of a blank, which is the same stack with a layer of HfO₂, less this stack's. The blank's layer has as many cations as this one. What HSE06 adds to the blank is taken from a blank with eight. No cell was tested for whether bonds still join the silica to the hafnia.", "check_against_measurements": "At this dose the method failed its check. With La, Al and Y, mean shifts from the blank were 0.37 V off, where predicting no shift gives 0.29, though the three came out in the measured order. From the stack with no layer, which wasn't the check's zero, they were 0.20 V off. The measured values were interpolated or scaled from other doses, and the other elements and quantities are unchecked at this one. No measured shift was compared for Ra. No measured shift was compared for Zr.", "limits": "There is no silicon channel, gate metal or fixed charge, and the layer was put at the interface by hand. The potentials have no explicit long-range electrostatics. PET-MAD's energies favour large dipoles more than r²SCAN's do, so it probably exaggerates differences between layers. The slab's free faces can set its gap. The melt's height is fixed by an assumed volume for each oxide, which the added thickness mostly repeats.", "note": "This is one small glass. Its step scatters from glass to glass by 0.6 to 1.2 V, depending on the layer, so only the mean of many is a prediction. A state's shares are as the DFT code divides it among the atoms, and another division would give other shares.", "zero_of_the_shifts": "The blank only adds HfO₂ to HfO₂, which should shift nothing, yet its vacuum step lies 0.41 ± 0.05 V from that of the stack with no layer, for an unknown cause. So the zero of these shifts is unsure by about that much, and those from the blank were mostly more negative than the measured ones.", "threshold_shift_of_all_cells_V": {"mean": -0.946, "standard_error": 0.072, "cells": 127, "mean_from_the_stack_with_no_layer": -0.534}, "r2SCAN": {"vacuum_step_hafnia_less_silica_eV": -1.818, "slab_gap_eV": 3.715, "highest_filled_state_shares": {"O": 0.95, "Si": 0.04, "Hf": 0.0, "Zr": 0.0, "Ra": 0.01}, "lowest_empty_state_shares": {"O": 0.43, "Si": 0.0, "Hf": 0.26, "Zr": 0.22, "Ra": 0.08}, "threshold_shift_V": -0.433, "largest_force_left_eV_per_angstrom": 0.1, "dopants": {"Ra": {"effective_coordination_number": 6.15, "oxygen_bond_angstrom": 2.814, "share_of_its_oxygens_on_Si": 0.38, "share_of_its_oxygens_on_Hf": 0.41}, "Zr": {"effective_coordination_number": 4.88, "oxygen_bond_angstrom": 2.056, "share_of_its_oxygens_on_Si": 0.2, "share_of_its_oxygens_on_Hf": 0.35}}, "Si_O_Si_bridges": 44, "oxygens_on_one_Si": 8, "O_O_bonds": 0}, "structure_from_the_learned_potentials": {"cell_angstrom": [10.5, 10.5, 31.0], "elements": "O O O O O Si Si Si Si O Si Si O O O O O O O O Si Si O O Si Si O O O O Si O O Si Si O O Si O O Si Si Si Si O Si O O O O O O Si Si O O O Si O O O O O Si O O O O O Si O O Hf O Hf Hf Hf Hf O O O O O O O O O O O Hf O O O O O O O O O O O O O O Hf Hf Hf O O O O O Hf Hf Hf O O O O O Hf Hf Hf Hf Hf Hf O Hf O Hf Hf O O O O O Hf Hf O O Hf O O O Zr Zr O Zr Zr O O Ra Zr O Ra O Ra O O O Ra Ra O O O O O O O O O Zr O Ra", "tags": "011010011110010011100101011000111100001111111011100001110000000000111001221111211121211221222121121212211212212121211212122122221122111121222112111111111111111111111111111111", "positions_angstrom": [[1.5, 6.109, 8.574], [9.515, 5.485, 14.863], [10.364, 9.922, 11.835], [9.453, 1.032, 5.247], [2.647, 6.723, 12.155], [4.208, 8.184, 6.252], [9.647, 2.476, 6.042], [8.691, 6.489, 10.827], [2.199, 7.348, 13.588], [4.043, 9.75, 10.944], [7.088, 4.269, 9.495], [3.072, 6.487, 8.44], [7.533, 4.379, 7.943], [8.401, 7.745, 13.849], [8.498, 3.562, 5.628], [2.8, 2.696, 7.566], [2.078, 1.322, 9.813], [9.193, 5.897, 12.28], [0.486, 1.917, 15.403], [9.347, 2.106, 7.605], [7.524, 4.675, 6.356], [9.543, 6.622, 13.739], [7.769, 8.031, 7.685], [3.283, 3.171, 11.001], [6.704, 9.218, 7.715], [0.22, 7.02, 8.896], [7.507, 10.088, 14.53], [3.265, 4.152, 5.481], [8.193, 6.123, 5.972], [9.105, 8.671, 5.445], [2.209, 1.951, 11.303], [5.643, 2.822, 11.998], [9.168, 0.131, 9.7], [6.886, 1.952, 11.342], [9.963, 10.041, 5.758], [0.976, 9.902, 5.239], [5.645, 8.907, 6.53], [2.952, 1.328, 8.43], [6.262, 0.693, 10.581], [2.876, 0.93, 12.439], [3.699, 10.009, 12.541], [4.148, 6.687, 11.49], [9.767, 9.32, 10.52], [4.74, 3.812, 11.064], [9.819, 6.023, 9.783], [2.338, 2.895, 6.009], [7.65, 1.544, 12.684], [3.812, 6.701, 9.898], [5.483, 3.99, 9.638], [3.351, 7.867, 7.605], [0.69, 3.065, 5.877], [9.98, 10.101, 7.38], [4.397, 5.188, 6.12], [5.116, 10.312, 9.855], [5.862, 9.103, 9.106], [4.657, 5.174, 11.897], [5.934, 4.643, 5.916], [2.359, 10.478, 5.854], [3.961, 5.355, 7.688], [3.424, 9.337, 5.432], [2.252, 0.192, 7.486], [2.692, 1.472, 5.259], [4.458, 0.77, 8.694], [8.807, 7.499, 6.578], [10.143, 7.243, 7.442], [4.354, 6.725, 5.505], [0.37, 8.44, 9.657], [7.387, 5.633, 10.352], [7.718, 2.974, 10.332], [9.003, 0.622, 8.162], [7.481, 0.161, 7.732], [10.439, 3.214, 18.143], [3.951, 5.09, 25.333], [5.101, 3.338, 25.757], [8.348, 8.578, 21.672], [5.579, 3.198, 20.253], [0.276, 6.721, 20.225], [0.235, 0.003, 20.411], [10.35, 3.348, 25.761], [1.501, 10.408, 22.084], [4.503, 8.306, 20.679], [4.08, 3.352, 21.696], [2.658, 3.346, 25.708], [9.328, 3.382, 21.73], [5.421, 5.09, 23.944], [6.8, 3.333, 22.041], [9.917, 8.622, 20.183], [5.42, 8.591, 23.941], [10.347, 10.347, 25.756], [5.524, 10.276, 20.522], [7.905, 10.346, 25.707], [7.947, 8.595, 23.75], [5.422, 1.593, 23.938], [2.05, 9.342, 19.898], [2.656, 10.343, 25.704], [9.341, 10.386, 21.908], [9.507, 5.19, 19.852], [2.7, 1.598, 23.749], [4.047, 10.437, 21.975], [2.698, 8.597, 23.744], [2.768, 3.065, 16.985], [5.098, 10.342, 25.754], [5.095, 6.84, 25.756], [6.856, 4.982, 19.986], [5.844, 6.864, 20.132], [1.286, 10.348, 24.231], [2.919, 1.647, 21.565], [7.949, 5.094, 23.752], [10.346, 6.844, 25.757], [7.066, 8.631, 20.153], [7.904, 6.848, 25.707], [9.391, 6.77, 21.829], [6.539, 3.342, 24.232], [8.171, 1.604, 21.672], [1.289, 3.348, 24.233], [1.561, 4.968, 20.026], [6.806, 6.774, 22.032], [7.95, 1.597, 23.75], [6.833, 10.347, 22.121], [7.908, 3.346, 25.708], [2.83, 4.963, 21.611], [3.948, 8.591, 25.33], [9.199, 8.595, 25.335], [8.164, 5.08, 21.597], [6.535, 6.842, 24.232], [9.202, 5.094, 25.336], [2.654, 6.847, 25.7], [3.954, 1.592, 25.332], [1.812, 6.924, 21.813], [0.183, 3.335, 20.185], [6.537, 10.343, 24.231], [0.17, 8.597, 23.945], [1.541, 3.343, 22.045], [4.304, 1.496, 20.035], [4.267, 5.534, 20.307], [1.522, 1.7, 20.036], [9.202, 1.597, 25.336], [2.878, 8.812, 21.692], [0.172, 1.601, 23.945], [2.7, 5.092, 23.747], [1.284, 6.846, 24.228], [5.094, 10.212, 13.357], [6.827, 1.527, 20.145], [0.17, 5.096, 23.943], [6.374, 1.3, 14.532], [5.176, 8.746, 17.02], [5.238, 7.637, 12.224], [1.144, 1.871, 17.21], [4.404, 1.729, 17.131], [5.718, 7.097, 18.134], [4.767, 2.448, 15.253], [9.468, 3.228, 13.384], [1.766, 9.126, 17.983], [5.512, 10.077, 18.524], [10.219, 10.042, 14.159], [2.683, 6.405, 14.778], [8.028, 0.624, 17.713], [2.735, 0.438, 17.297], [0.961, 7.259, 18.354], [0.521, 7.396, 13.629], [2.784, 3.744, 14.117], [8.186, 4.822, 17.204], [1.022, 2.63, 12.096], [5.513, 3.083, 18.196], [2.709, 8.952, 13.382], [3.285, 8.269, 17.007], [5.862, 7.81, 15.369], [0.223, 10.476, 18.047], [7.691, 2.305, 15.613], [8.585, 8.123, 10.834], [9.458, 1.548, 20.011], [6.486, 8.534, 13.714], [5.572, 0.222, 16.178], [3.149, 5.639, 17.625]]}, "structure_after_r2SCAN": {"cell_angstrom": [10.5, 10.5, 31.0], "elements": "O O O O O Si Si Si Si O Si Si O O O O O O O O Si Si O O Si Si O O O O Si O O Si Si O O Si O O Si Si Si Si O Si O O O O O O Si Si O O O Si O O O O O Si O O O O O Si O O Hf O Hf Hf Hf Hf O O O O O O O O O O O Hf O O O O O O O O O O O O O O Hf Hf Hf O O O O O Hf Hf Hf O O O O O Hf Hf Hf Hf Hf Hf O Hf O Hf Hf O O O O O Hf Hf O O Hf O O O Zr Zr O Zr Zr O O Ra Zr O Ra O Ra O O O Ra Ra O O O O O O O O O Zr O Ra", "tags": "011010011110010011100101011000111100001111111011100001110000000000111001221111211121211221222121121212211212212121211212122122221122111121222112111111111111111111111111111111", "positions_angstrom": [[1.5, 6.109, 8.574], [9.354, 5.918, 14.836], [10.481, 9.932, 11.77], [9.453, 1.032, 5.247], [2.599, 6.912, 12.141], [4.208, 8.184, 6.252], [9.647, 2.476, 6.042], [8.652, 6.66, 10.76], [2.09, 7.654, 13.51], [3.977, 9.864, 10.894], [7.064, 4.363, 9.49], [3.072, 6.487, 8.44], [7.533, 4.379, 7.943], [8.328, 8.185, 13.778], [8.498, 3.562, 5.628], [2.8, 2.696, 7.566], [2.061, 1.422, 9.78], [9.083, 6.229, 12.273], [0.317, 2.465, 15.187], [9.347, 2.106, 7.605], [7.524, 4.675, 6.356], [9.442, 7.024, 13.694], [7.769, 8.031, 7.685], [3.241, 3.325, 10.99], [6.704, 9.218, 7.715], [0.242, 7.051, 8.891], [7.265, 10.471, 14.613], [3.265, 4.152, 5.481], [8.193, 6.123, 5.972], [9.105, 8.671, 5.445], [2.102, 2.138, 11.234], [5.64, 2.887, 11.982], [9.217, 0.22, 9.699], [6.896, 2.019, 11.29], [9.963, 10.041, 5.758], [0.976, 9.902, 5.239], [5.645, 8.907, 6.53], [2.952, 1.328, 8.43], [6.274, 0.749, 10.544], [2.769, 1.14, 12.365], [3.596, 10.244, 12.45], [4.113, 6.807, 11.502], [9.843, 9.391, 10.461], [4.712, 3.924, 11.094], [9.821, 6.101, 9.806], [2.338, 2.895, 6.009], [7.697, 1.636, 12.607], [3.796, 6.717, 9.9], [5.462, 4.108, 9.671], [3.351, 7.867, 7.605], [0.69, 3.065, 5.877], [9.98, 10.101, 7.38], [4.397, 5.188, 6.12], [5.122, 10.343, 9.849], [5.866, 9.12, 9.115], [4.616, 5.285, 11.948], [5.934, 4.643, 5.916], [2.359, 10.478, 5.854], [3.961, 5.355, 7.688], [3.424, 9.337, 5.432], [2.252, 0.192, 7.486], [2.692, 1.472, 5.259], [4.458, 0.77, 8.694], [8.807, 7.499, 6.578], [10.143, 7.243, 7.442], [4.354, 6.725, 5.505], [0.426, 8.49, 9.595], [7.375, 5.751, 10.299], [7.701, 3.072, 10.308], [9.003, 0.622, 8.162], [7.481, 0.161, 7.732], [10.113, 3.932, 17.861], [3.601, 5.881, 25.037], [4.751, 4.13, 25.462], [7.991, 9.35, 21.369], [5.231, 3.983, 19.958], [-0.068, 7.471, 19.929], [-0.118, 0.758, 20.109], [10.001, 4.139, 25.466], [1.14, 11.195, 21.795], [4.177, 9.067, 20.476], [3.71, 4.125, 21.39], [2.309, 4.137, 25.413], [8.96, 4.148, 21.436], [5.072, 5.881, 23.648], [6.437, 4.105, 21.76], [9.556, 9.381, 19.917], [5.071, 9.383, 23.645], [9.998, 11.138, 25.461], [5.156, 11.058, 20.218], [7.556, 11.137, 25.411], [7.598, 9.386, 23.454], [5.072, 2.384, 23.643], [1.696, 10.071, 19.634], [2.306, 11.134, 25.408], [8.988, 11.16, 21.622], [9.157, 5.944, 19.573], [2.35, 2.389, 23.453], [3.681, 11.233, 21.666], [2.349, 9.388, 23.449], [2.522, 3.689, 16.714], [4.748, 11.133, 25.458], [4.746, 7.631, 25.46], [6.508, 5.755, 19.717], [5.479, 7.63, 19.851], [0.937, 11.139, 23.935], [2.554, 2.429, 21.25], [7.6, 5.885, 23.456], [9.997, 7.636, 25.462], [6.729, 9.424, 19.839], [7.554, 7.64, 25.411], [9.038, 7.539, 21.546], [6.19, 4.133, 23.936], [7.815, 2.37, 21.367], [0.94, 4.14, 23.937], [1.211, 5.722, 19.75], [6.469, 7.572, 21.756], [7.601, 2.389, 23.455], [6.476, 11.115, 21.838], [7.558, 4.137, 25.413], [2.466, 5.74, 21.317], [3.599, 9.382, 25.034], [8.849, 9.386, 25.039], [7.822, 5.858, 21.296], [6.186, 7.633, 23.937], [8.852, 5.886, 25.04], [2.305, 7.638, 25.404], [3.604, 2.383, 25.037], [1.448, 7.699, 21.551], [-0.187, 4.105, 19.871], [6.188, 11.134, 23.936], [-0.179, 9.388, 23.649], [1.18, 4.111, 21.768], [3.941, 2.29, 19.728], [3.924, 6.312, 20.073], [1.171, 2.467, 19.724], [8.853, 2.388, 25.04], [2.527, 9.588, 21.399], [-0.178, 2.392, 23.65], [2.35, 5.883, 23.451], [0.935, 7.637, 23.933], [5.012, 10.509, 13.204], [6.464, 2.286, 19.86], [-0.18, 5.887, 23.647], [6.151, 1.727, 14.317], [4.787, 9.393, 16.705], [5.204, 7.792, 12.176], [0.868, 2.556, 17.005], [4.138, 2.382, 16.903], [5.309, 7.828, 17.905], [4.554, 2.946, 14.998], [9.288, 3.652, 13.258], [1.448, 9.837, 17.7], [5.025, 10.772, 18.263], [9.976, 10.53, 14.005], [2.541, 6.75, 14.734], [7.686, 1.138, 17.479], [2.446, 1.116, 17.133], [0.598, 8.008, 18.104], [0.427, 7.742, 13.566], [2.551, 4.152, 13.893], [7.764, 5.259, 16.916], [0.866, 2.824, 11.926], [5.222, 3.843, 17.918], [2.668, 9.2, 13.32], [2.892, 8.943, 16.661], [5.577, 8.255, 15.223], [-0.109, 11.181, 17.793], [7.429, 2.804, 15.347], [8.573, 8.281, 10.67], [9.101, 2.3, 19.729], [6.391, 8.9, 13.639], [5.249, 0.794, 15.946], [2.773, 6.284, 17.338]]}, "run_times": ["melt and quench of 2 cells with the learned potential PET-MAD, 64 runs (174 atoms): 2,303 to 6,166 s each on 4 vCPUs (AMD EPYC, Intel Xeon).", "r²SCAN relaxation, 127 runs (174 atoms): 258 to 2,136 s each on 16 vCPUs (AMD EPYC, Intel Xeon).", "HSE06 single point, 4 runs (174 atoms): 678 to 1,135 s each on 16 vCPUs (AMD EPYC)."]}